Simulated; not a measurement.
{"formula": "Fe2Co4Ga2C", "space_group": "I4/mmm", "property": "band gap", "method": {"name": "HSE06, without phonons or spin–orbit coupling", "program": "dft", "known_error": "In our tests HSE06 closed several narrow gaps, of up to 0.3 eV, and an optical one of 0.75 eV. A zero can also be false where the real crystal has a lower symmetry."}, "notes": ["The remaining notes are on the crystal's structure and ground state.", "r²SCAN puts the magnetic metals Cr, Fe and Co too low in energy beside many of their compounds, so one that has been made can seem unstable, most of all where that element is among its competing phases.", "r²SCAN can give a metal moments that are too large, or that the real one lacks, and can choose the wrong order."], "values": {"band_gap_eV": 0.0}, "structure": {"cell": {"a": 5.444, "c": 6.679}, "sites": [["Fe", "4e", 0, 0, 0.2898], ["Co", "8h", 0.2467, 0.2467, 0], ["Ga", "4d", 0, 0.5, 0.25], ["C", "2a", 0, 0, 0]], "relaxed_in": "r²SCAN", "starting_structure": "a calculated one from the Alexandria database"}, "ground_state": {"method": "r²SCAN", "program": "dft", "energy_above_hull_meV_per_atom": 141, "band_gap_eV": 0.0, "magnetic_order": "antiferromagnetic"}, "run_times": {"this_property": ["HSE06 single point with band energies (18 atoms, 72 k-points, bands at 5 k-points, spin-polarised): 79 s on 16 vCPUs (AMD EPYC).", "HSE06 single point (18 atoms, 72 k-points, spin-polarised): 61 s on 16 vCPUs (AMD EPYC).", "Together these used 37 vCPU-minutes."]}}